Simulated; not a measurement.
{"formula": "MgGeP2", "space_group": "P-4m2", "property": "Seebeck coefficient against doping and temperature", "of": {"carriers": "holes"}, "method": {"name": "Boltzmann equation at a constant relaxation time, on r²SCAN's bands with spin–orbit coupling", "program": "The DFT code and BoltzTraP2 26.3.1", "known_error": "In our tests on 18 doped crystals with gaps under 1 eV in r²SCAN, it missed 76 measured coefficients by 24 μV/K in the median, and nine in ten by under 100."}, "notes": ["BoltzTraP2 interpolated the bands from 411 k-points that symmetry leaves distinct, and misses further points near the edges by about 1 meV.", "The undoped values hang on the gap, and the coefficient above all on the assumption that electrons and holes have the same relaxation time. At 300 K they hold only for a perfect crystal, since a real one's defects can outnumber so few carriers. At 300 K the coefficient can be tens of μV/K off, since the sums count no state over 18 kT from the Fermi level.", "Each mass is that of one parabolic band with as many holes and the same conductivity or Seebeck coefficient. Those are of the holes alone, and count the undoped crystal's own among them.", "The values without an axis are for grains of all orientations side by side.", "While one sign of carrier conducts, the coefficient depends on how the relaxation time changes with energy, and not on its length. The second set of values has scattering in proportion to the density of states, which in doped crystals missed measurements by more, nearly always falling short, and sometimes had the wrong sign.", "Doping only moves the Fermi level in the static crystal's bands, which is crude at 10²¹ per cm³. Phonon drag and polarons are left out, and whether the crystal can be so doped or so heated isn't calculated."], "caution": "Some of these results are doubtful; see the notes after them.", "structure": {"cell": {"a": 3.85, "c": 5.927}, "sites": [["Mg", "1a", 0, 0, 0], ["Ge", "1c", 0.5, 0.5, 0.5], ["P", "2g", 0, 0.5, 0.2693]], "relaxed_in": "r²SCAN", "starting_structure": "a calculated one from the Materials Project"}, "values": {"net_doping_per_cm3": [1e+18, 1e+19, 1e+20, 1e+21], "seebeck_coefficient_microvolt_per_K": {"300 K": [656, 459, 267, 109], "600 K": [319, 540, 351, 161], "900 K": [-124, 187, 378, 191]}, "seebeck_coefficient_with_scattering_by_density_of_states_microvolt_per_K": {"300 K": [584, 387, 199, 80], "600 K": [-464, 350, 306, 142], "900 K": [-323, -329, 224, 178]}, "seebeck_coefficient_by_axis_microvolt_per_K": {"a": {"300 K": [661, 463, 271, 113], "600 K": [381, 545, 355, 164], "900 K": [-77, 241, 383, 193]}, "c": {"300 K": [629, 431, 237, 77], "600 K": [-16, 492, 315, 129], "900 K": [-295, -106, 329, 160]}}, "conductivity_over_relaxation_time_1e18_per_ohm_m_s": {"300 K": [0.046, 0.46, 4.5, 40], "600 K": [0.066, 0.4, 4.0, 37], "900 K": [0.74, 0.69, 3.7, 34]}, "conductivity_over_relaxation_time_by_axis_1e18_per_ohm_m_s": {"a": {"300 K": [0.059, 0.59, 5.9, 54], "600 K": [0.084, 0.54, 5.3, 51], "900 K": [0.87, 0.88, 5.0, 48]}, "c": {"300 K": [0.019, 0.19, 1.8, 12], "600 K": [0.031, 0.13, 1.2, 9.6], "900 K": [0.49, 0.32, 0.97, 8.1]}}, "undoped_seebeck_coefficient_microvolt_per_K": {"300 K": -462, "600 K": -225, "900 K": -155}, "undoped_seebeck_coefficient_with_scattering_by_density_of_states_microvolt_per_K": {"300 K": -939, "600 K": -474, "900 K": -318}, "undoped_seebeck_coefficient_by_axis_microvolt_per_K": {"a": {"300 K": -380, "600 K": -169, "900 K": -112}, "c": {"300 K": -712, "600 K": -408, "900 K": -305}}, "undoped_conductivity_over_relaxation_time_1e18_per_ohm_m_s": {"300 K": 9.9e-05, "600 K": 0.071, "900 K": 0.78}, "undoped_conductivity_over_relaxation_time_by_axis_1e18_per_ohm_m_s": {"a": {"300 K": 0.00011, "600 K": 0.082, "900 K": 0.9}, "c": {"300 K": 7.3e-05, "600 K": 0.05, "900 K": 0.53}}, "undoped_carriers_of_each_sign_per_cm3": {"300 K": 540000000000000.0, "600 K": 4.2e+17, "900 K": 5.1e+18}, "fermi_level_below_the_valence_band_top_eV": {"300 K": [-0.13, -0.07, 0.0, 0.09], "600 K": [-0.31, -0.2, -0.08, 0.07], "900 K": [-0.39, -0.33, -0.17, 0.03]}, "conductivity_mass_in_electron_masses": {"300 K": [0.61, 0.62, 0.63, 0.71], "600 K": [0.71, 0.71, 0.71, 0.76], "900 K": [0.78, 0.78, 0.78, 0.82]}, "seebeck_mass_in_electron_masses": {"300 K": [3.5, 3.5, 3.6, 4.0], "600 K": [3.5, 3.5, 3.5, 3.4], "900 K": [3.2, 3.2, 3.1, 3.0]}, "highest_power_factor_over_relaxation_time_1e10_W_per_m_K2_s": {"300 K": 49, "600 K": 96, "900 K": 130}, "doping_at_that_power_factor_per_cm3": {"300 K": 7e+20, "600 K": 9e+20, "900 K": 1e+21}, "seebeck_coefficient_at_that_power_factor_microvolt_per_K": {"300 K": 133, "600 K": 170, "900 K": 191}, "gap_of_these_bands_eV": 0.56}, "ground_state": {"method": "r²SCAN", "program": "dft", "energy_above_hull_meV_per_atom": 72, "magnetic_order": "none"}, "notes_on_the_results": {"notes": ["The undoped crystal's own electrons and holes change the coefficient by 10 μV/K or more up to 10¹⁸ per cm³ at 600 K and up to 10¹⁹ at 900 K, and the second set's often at heavier doping and lower temperature too. Those values, of which some even have their sign reversed, hang on the gap, and on giving electrons and holes the same relaxation time. r²SCAN usually makes a gap too narrow. HSE06 gives these bands a gap of 1.01 eV.", "The bands have a gap of 0.56 eV, against a gap of 0.57 eV without spin–orbit coupling.", "Within 0.3 eV of their top, the valence bands have maxima at Γ (one valley), at Γ (one valley, 0.03 eV lower) and at R (2 valleys, 0.08 eV lower). Valleys with a barrier of under 15 meV between them count as one.", "The highest power factor is sought among the dopings of 10¹⁷ to 10²¹ per cm³ that give the coefficient the carriers' own sign, and leave the Fermi level within 0.5 eV of the gap. At 900 K it is still rising at one of those limits.", "The remaining notes are on the crystal's structure and ground state.", "Another structure of this formula, one from the Materials Project in space group I-42d, lies 68 meV per atom below the crystal.", "At its size, the gap in r²SCAN is typically 20 to 40% too narrow, by our tests, and can be under half the real one."]}, "run_times": {"this_property": ["r²SCAN+SOC single point with band energies, 2 runs (4 atoms, 192 k-points): 18 s (bands at 54 k-points) and 22 s (bands at 51 k-points) on 4 vCPUs (Intel Xeon).", "r²SCAN+SOC single point with band energies, 2 runs (4 atoms, 192 k-points): 4 s (bands at 115 k-points) and 16 s (bands at 223 k-points) on 16 vCPUs.", "BoltzTraP2, band interpolation and Boltzmann transport (4 atoms, 10 bands, 411 irreducible k-points): 20 s on 4 vCPUs (AMD EPYC).", "BoltzTraP2, band interpolation and search for valleys (4 atoms, 10 bands, 411 irreducible k-points): 18 s on 4 vCPUs (AMD EPYC).", "Together these used 11 vCPU-minutes."]}}